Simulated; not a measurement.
{"formula": "Y2MgAl", "space_group": "Fm-3m", "property": "Bader charges", "method": {"name": "r²SCAN, with Bader's analysis of the density", "program": "our DFT code", "known_error": "In our tests on over 100 crystals, our DFT code's and VASP's mean charges of an element differed by 0.01 e in the median, and by about 0.3 e at most, in perchlorates, where our DFT code's match a calculation with all the electrons."}, "notes": ["A Bader charge is not an oxidation state: in a salt it's usually smaller, and in an alloy it also counts how the atoms share the space.", "Our own script averages the atoms' charges, and gives any maximum of the density on a bond between two like atoms of a non-metal or metalloid to those atoms.", "Electrons between the atoms, as in an electride, count as an atom's unless the density has a maximum there."], "structure": {"cell": {"a": 7.369}, "sites": [["Y", "8c", 0.25, 0.25, 0.25], ["Mg", "4a", 0, 0, 0], ["Al", "4b", 0.5, 0.5, 0.5]], "relaxed_in": "r²SCAN", "starting_structure": "a calculated one from the Open Quantum Materials Database"}, "values": {"mean_charges_e": {"Y": 1.22, "Mg": 0.24, "Al": -2.68}, "mean_basin_volumes_Å3": {"Y": 19.9, "Mg": 18.0, "Al": 42.2}}, "ground_state": {"method": "r²SCAN", "program": "our DFT code", "energy_above_hull_meV_per_atom": 0, "magnetic_order": "none"}, "run_times": {"this_property": ["Our DFT code, r²SCAN single point with Bader charges (4 atoms, 13×13×13 k-mesh): 8 s on 4 vCPUs (AMD EPYC)."]}}